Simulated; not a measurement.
{"formula": "MoRhPt", "space_group": "I4mm", "property": "electric field gradients and quadrupole couplings", "method": {"name": "r²SCAN", "program": "dft", "known_error": "These runs use's own PAW data, which differ from the ground state's."}, "notes": ["The gradients are for atoms at rest. Vzz is the tensor's principal value of largest size. A coupling is the size of eQVzz/h, for the isotope's tabulated quadrupole moment Q (Stone, IAEA, INDC(NDS)-0833, 2021).", "Spin–orbit coupling is left out, which can move the gradients at and beside Pt. In our tests it moved some heavy elements' by next to nothing, and Bi's in Bi₂Se₃ by over half.", "We haven't compared a gradient at Pt with measurement, so the known error doesn't cover it."], "caution": "Some of these results are doubtful; see the notes after them.", "values": {"sites": {"Mo": {"Vzz_1e21_V_per_m2": -0.39, "asymmetry": 0.0, "isotope": "95Mo", "quadrupole_coupling_size_MHz": 0.209, "highest_NQR_line_MHz": 0.063}, "Rh": {"Vzz_1e21_V_per_m2": 3.55, "asymmetry": 0.0}, "Pt": {"Vzz_1e21_V_per_m2": 6.71, "asymmetry": 0.0, "Vzz_axis": "along c"}}}, "structure": {"cell": {"a": 2.743, "c": 11.748}, "sites": [["Mo", "2a", 0, 0, 0], ["Rh", "2a", 0, 0, 0.3446], ["Pt", "2a", 0, 0, 0.6674]], "relaxed_in": "r²SCAN", "starting_structure": "a calculated one from the Alexandria database"}, "ground_state": {"method": "r²SCAN", "program": "dft", "energy_above_hull_meV_per_atom": 44, "magnetic_order": "none"}, "notes_on_the_results": {"notes": ["By Löwdin's projections in the DFT code, Pt's d orbitals hold 8.87 electrons, and dxy + dx²−y² − (dxz + dyz)/2 − dz² is 0.00, with z along the axis of Vzz. These counts move charge from anions to cations, so they compare only between sites with like neighbours, and to about 0.03 electron. A positive imbalance makes Vzz more positive, but uneven p orbitals, which aren't counted, often outweigh it.", "The gradient at Pt is what is left of large parts that cancel.", "At Mo and Rh, a coarser mesh of k-points may change the gradient by up to a quarter, or by 0.04 × 10²¹ V/m² where it is small.", "The remaining notes are on the crystal's structure and ground state.", "Another structure of this formula, one from Alexandria in space group Imm2, lies 43 meV per atom below the crystal."]}, "run_times": {"this_property": ["r²SCAN single point with electric field gradients (3 atoms, 24,696 k-points): 48 s on 4 vCPUs (Intel Xeon).", "r²SCAN single point with electric field gradients on a coarser k-mesh as a check (3 atoms, 9,000 k-points): 74 s on 4 vCPUs (Intel Xeon).", "r²SCAN single point (3 atoms, 4,608 k-points): 11 s on 4 vCPUs (AMD EPYC).", "Together these used 8.9 vCPU-minutes."]}}